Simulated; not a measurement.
{"step": "SiH3N(CH3)2* → N(CH3)2* + SiH3*", "face": "Mo₃Si(110)", "about": "Part of a network of reactions for the thermal atomic layer deposition of Mo3Si on itself. The slab was cut from the crystal at rev-vdW-DF2's lattice (a = 4.891 Å), and is 6.7 Å thick, with its lowest 44% of atoms held and Si outermost. In rev-vdW-DF2 it had the lowest surface energy of 15 endings of 5 low-index faces that aren't polar, each in its smallest cell, at chemical potentials midway between those of the film's equilibria with its two neighbouring solids. In rev-vdW-DF2's tests of this slab with Cl, CO and an adatom, a finer k-mesh than the energies' moved an energy of adsorption by up to 0.008 eV (0.5%), a wider cell (where the site was the same) by 0.005 eV (0.3%), and more held layers by 0.05 eV (3.1%), where the percentages are of those energies' mean size.", "method": "Plane-wave PAW DFT in our DFT code. rev-vdW-DF2 made the structures and vibrations, from starts that learned potentials proposed, and r²SCAN+rVV10, optB88-vdW and RPBE are single points on those structures. optB88-vdW is close kin to rev-vdW-DF2, so their agreement shows little, and RPBE has no dispersion, so it binds large fragments too weakly. A star marks what is adsorbed. Each fragment is alone in its cell on a clean face, where a film that grows is crowded and rough. Energies are electronic, with no zero-point energy unless they say so. The slab is Mo48Si24, with its lowest 32 atoms held, in a cell of 1.35 nm² by 25 Å, with a dipole correction. Its k-mesh is 2×2 shifted for structures and 3×3 shifted for energies, which are extrapolated from a Gaussian smearing of 0.2 eV. Each energy had a search for lower electronic states. rev-vdW-DF2's also tested for a magnet, and the other methods have spin only where it found one. Wavenumbers are with the slab held still, so by the reduced mass the stretch of a bond to one of its atoms is too low, by up to about half where that atom is much the lighter. Reactants and products are each at their lowest found, and apart, from runs that aren't among those timed here. For a metal complex that any cycle doses, a whole silane, H2, O2, O3 and N2O, that is only among the forms in which it lands from the gas. Free molecules and solids were relaxed in rev-vdW-DF2 too, in cells and meshes of their own, and each method has one cutoff for them and the slab. Atoms count as bonded within 1.22 times the sum of their covalent radii plus 0.1 Å, and hollows of different stacking aren't told apart.", "search": "The learned potential PET-MAD began 18 scans and 40 guesses with the bonds half made, and refined the lowest, which it also tried at 24 other places. Another learned potential climbed from 32 copies of the lowest tops. DFT tried 3 of the lowest paths, and a lower one may exist. Moves between sites and conformers are taken to be faster than the step. One calculator jumped between all these structures, which is the likely cause of any warning on its trajectory's energy.", "known_errors": ["Against 15 barriers of small molecules on Ru, Rh, Ir and NiAl, derived from measurements (three are those of functionals that match molecular beams, one of them RPBE), the mean absolute error was 0.41 eV (46% of the mean size) in rev-vdW-DF2, 0.50 (55%) in r²SCAN+rVV10, 0.35 (39%) in optB88-vdW and 0.16 (18%) in RPBE. On average rev-vdW-DF2 put the 7 from the gas 0.56 eV (77%) too low, the 5 splittings on the surface 0.29 eV (31%) too low and the 3 recombinations 0.28 eV (22%) too high. In rev-vdW-DF2, 29 differences between them of over 0.2 eV (0.87 on average) were 58% off, and 86% had the right sign. So rev-vdW-DF2 missed our pass mark (0.2 eV and 25%, with differences under 50% off and 85% right in sign). RPBE met it. Trends between faces are barely tested. No measured case had a halogen, a precursor or a large ligand, or was on Mo or a silicide.", "A random 162 steps were searched again on PET-MAD alone, about three times as hard and from another seed. In rev-vdW-DF2 its top was over 0.1 eV lower (about 14% of a typical barrier) in 24, and that much higher in 11. Only 10 of the lower ones were converged saddles that lead to the products, and those were at most 0.5 eV lower.", "As a test of the program alone, VASP made r²SCAN+rVV10 single points on the same structures for 1099 steps of smaller fragments without spin. Its barriers differed from our DFT code's by a mean 0.004 eV (0.6% of their mean size), and by at most 0.03."], "outcome": "The top is a saddle that was converged on DFT's forces, with a negative curvature along its mode. DFT relaxations from its two sides gave the structures before and after it. Those could stop at 0.05 eV/Å, so either may be a shelf and no true minimum.", "top_above_the_reactants_eV": {"rev-vdW-DF2": 1.54, "r²SCAN+rVV10": 1.66, "optB88-vdW": 1.52, "RPBE": 1.6, "range": "0.14 eV, 9% of their mean size (0.14 eV without RPBE)"}, "top_above_the_free_molecule_eV": {"rev-vdW-DF2": -0.73, "r²SCAN+rVV10": -0.8, "optB88-vdW": -0.57, "RPBE": 0.49, "range": "1.29 eV, 199% of their mean size (0.23 eV without RPBE)", "signs": "differ, but only by RPBE's"}, "reaction_energy_eV": {"rev-vdW-DF2": 0.44, "r²SCAN+rVV10": 0.49, "optB88-vdW": 0.46, "RPBE": 0.46, "range": "0.05 eV, 11% of their mean size (0.05 eV without RPBE)", "signs": "agree"}, "rates": {"about": "By transition-state theory, at kT/h over the highest in free energy of the top and the two sides, with no tunnelling, diffusion or count of equivalent paths. Where two fragments meet, a constant is per site, and is to be multiplied by both coverages. The adsorbate's atoms vibrate harmonically on a rigid slab, with imaginary modes and those under 50 cm⁻¹ raised to that, which understates the entropy of what is loosely bound.", "°C": [200, 300, 400], "forward": {"rev-vdW-DF2_zero_point_change_to_the_top_eV": -0.09, "rev-vdW-DF2_prefactor_over_the_top_at_300_°C_per_s": "4.9e+13", "log10_rate_constant_per_s": {"rev-vdW-DF2": [-1.8, 1.0, 2.9], "r²SCAN+rVV10": [-3.1, -0.1, 2.0], "optB88-vdW": [-1.7, 1.1, 3.0], "RPBE": [-2.4, 0.5, 2.5], "range": [1.4, 1.2, 1.0], "range_without_RPBE": [1.4, 1.2, 1.0]}}, "backward": {"rev-vdW-DF2_zero_point_change_to_the_top_eV": -0.03, "rev-vdW-DF2_prefactor_over_the_top_at_300_°C_per_s": "1.4e+13", "log10_rate_constant_per_s": {"rev-vdW-DF2": [1.7, 3.7, 5.2], "r²SCAN+rVV10": [1.0, 3.1, 4.6], "optB88-vdW": [2.1, 4.0, 5.4], "RPBE": [1.3, 3.4, 4.9], "range": [1.1, 0.9, 0.8], "range_without_RPBE": [1.1, 0.9, 0.8]}}, "from_the_gas": {"about": "Of an ideal gas that is trapped at every collision, and then either leaves or takes this step, on 15 sites a nm².", "collisions_per_site_and_s_at_10_Pa": [9300.0, 8500.0, 7800.0], "log10_chance_per_collision": {"rev-vdW-DF2": [0.0, 0.0, -0.1], "r²SCAN+rVV10": [0.0, 0.0, 0.0], "optB88-vdW": [0.0, -0.3, -0.8], "RPBE": [-10.4, -9.4, -8.7], "range": [10.4, 9.4, 8.7], "range_without_RPBE": [0.0, 0.3, 0.8]}}}, "in_rev-vdW-DF2": {"apart": {"SiH3N(CH3)2*": "N to 1 Si; Si to 2 Mo and 2 Si; H to 1 Mo (×2)", "N(CH3)2*": "N to 1 Mo and 1 Si", "SiH3*": "Si to 2 Mo and 2 Si; H to 1 Mo (×2)"}, "along_the_path": {"before": {"eV_against_the_top_on_the_structures_mesh": -0.83, "parting_N5–Si10_Å": 1.99, "bonded": "N to 1 Si; Si to 1 Mo; H to 1 Mo"}, "top": {"eV_against_the_top_on_the_structures_mesh": 0.0, "parting_N5–Si10_Å": 3.22, "bonded": "N to 1 Si; Si to 3 Mo and 2 Si; H to 1 Mo"}, "after": {"eV_against_the_top_on_the_structures_mesh": -0.12, "parting_N5–Si10_Å": 3.59, "bonded": "N to 1 Mo and 1 Si; Si to 3 Mo and 2 Si; H to 1 Mo"}}, "at_the_top": {"bonds_to_the_slab_Å": {"N5–Si(s)": [1.79], "Si10–Mo(s)": [2.46, 2.88, 3.08], "Si10–Si(s)": [2.69, 2.89], "H12–Mo(s)": [1.81]}, "own_bonds_Å": {"C1–N5": 1.46, "N5–C6": 1.46, "Si10–H11": 1.5, "Si10–H12": 1.78, "Si10–H13": 1.51}, "bader_charge_e": -0.89, "bader_charges_e": {"C1": 0.34, "N5": -1.37, "C6": 0.34, "Si10": 1.53}, "work_function_eV": {"clean": 4.7, "with_it": 4.27}, "d_band_centre_of_the_bonded_atoms_when_clean_eV": -0.36, "largest_move_of_a_slab_atom_Å": 0.14, "wavenumbers_cm-1": "44i 49 76 142 165 182 204 248 275 297 301 483 499 584 635 656 823 901 962 1019 1056 1101 1142 1213 1376 1381 1390 1404 1426 1444 1546 2036 2057 2855 2868 2925 2926 2951 2957", "structure_Å": "C1 0.00 0.00 2.59; H2 -0.57 -0.75 3.17; H3 -0.72 0.55 1.97; H4 0.46 0.72 3.30; N5 1.01 -0.65 1.77; C6 2.00 -1.37 2.56; H7 2.49 -0.71 3.30; H8 2.79 -1.79 1.91; H9 1.52 -2.21 3.09; Si10 2.95 1.85 1.15; H11 1.75 2.18 2.00; H12 3.84 3.37 1.36; H13 3.76 0.96 2.05; Si(s) 1.37 -0.07 0.11; Mo(s) 3.43 0.72 -1.46; Mo(s) 1.43 2.15 -1.52; Mo(s) 3.88 3.47 -0.45; Si(s) 5.58 1.53 -0.01"}}, "run_times": ["a search for a fragment's poses with the learned potential PET-MAD (85 atoms): 787 s on 16 vCPUs (AMD EPYC).", "a search for a step's saddles with the learned potential PET-MAD (85 atoms): 1,164 s on 16 vCPUs (AMD EPYC).", "rev-vdW-DF2 search for a saddle and its ends in our DFT code, with the learned potential PET-MAD choosing the steps, 2 runs (85 atoms): 313 to 1,497 s each on 16 vCPUs (AMD EPYC, Intel Xeon).", "rev-vdW-DF2 relaxation of a slab in our DFT code (72 atoms): 31 s on 16 vCPUs (AMD EPYC).", "rev-vdW-DF2 single point on a slab in our DFT code, with a search for lower electronic states, 3 runs (72 to 85 atoms): 15 to 406 s each on 16 vCPUs (AMD EPYC, Intel Xeon).", "r²SCAN+rVV10 single point on a slab in our DFT code, with a search for lower electronic states, 2 runs (72 to 85 atoms): 108 to 150 s each on 16 vCPUs (AMD EPYC).", "optB88-vdW single point on a slab in our DFT code, with a search for lower electronic states, 2 runs (72 to 85 atoms): 43 to 62 s each on 16 vCPUs (AMD EPYC, Intel Xeon).", "RPBE single point on a slab in our DFT code, with a search for lower electronic states, 2 runs (72 to 85 atoms): 35 to 43 s each on 16 vCPUs (AMD EPYC).", "searches for saddles and their ends with a learned potential, and not DFT (85 atoms): 18 s on one shared H100.", "rev-vdW-DF2 force constants of an adsorbate by finite differences in our DFT code, 3 runs (85 atoms): 527 to 888 s each on 16 vCPUs (AMD EPYC, Intel Xeon)."]}